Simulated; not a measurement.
{"formula": "CsB5O6(OH)4·2H2O", "space_group": "C2/c", "property": "band gap under pressure", "method": {"name": "r²SCAN+rVV10, from cells of slightly less and more volume with the shape and atoms relaxed, at 0 K", "program": "dft", "known_error": "In our tests of r²SCAN on nine mostly stiff crystals without moments, the gap's dE/d ln V was on average 1.0 eV from the measured one and its dE/dP 7 meV per GPa, though a soft crystal's error per GPa can be many times that."}, "notes": ["Its molecules, chains or layers are only weakly bound to one another, so the modulus, and any slope per GPa, is rough.", "The remaining notes are on the crystal's structure and ground state.", "The gap in r²SCAN+rVV10 is typically 20 to 30% too narrow, by our tests."], "values": {"gap_slope_with_pressure_meV_per_GPa": 170, "gap_slope_with_log_volume_eV": -3.93, "least_direct_gap_slope_with_log_volume_eV": -3.93, "hydrostatic_bulk_modulus_GPa": 23.1}, "structure": {"cell": {"a": 7.88, "b": 11.995, "c": 11.721, "beta": 93.92}, "sites": [["Cs", "4e", 0, 0.2203, 0.25], ["H", "8f", 0.1995, 0.0766, 0.5194], ["H", "8f", 0.1845, 0.516, 0.2477], ["H", "8f", 0.2235, 0.4426, 0.0686], ["H", "8f", 0.2044, 0.0946, 0.7438], ["B", "4e", 0, 0.7193, 0.25], ["B", "8f", 0.0697, 0.2138, 0.5569], ["B", "8f", 0.1282, 0.3633, 0.9309], ["O", "8f", 0.0362, 0.2932, 0.9963], ["O", "8f", 0.0904, 0.2083, 0.6731], ["O", "8f", 0.1227, 0.3535, 0.815], ["O", "8f", 0.1459, 0.1435, 0.4858], ["O", "8f", 0.2285, 0.4427, 0.9839], ["O", "8f", 0.2137, 0.4481, 0.2074]], "relaxed_in": "r²SCAN+rVV10", "starting_structure": "a measured one from the Crystallography Open Database"}, "ground_state": {"method": "r²SCAN+rVV10", "program": "dft", "energy_above_hull_meV_per_atom": 2, "band_gap_eV": 6.33, "magnetic_order": "none"}, "notes_on_the_results": {"notes": ["With 2% less and more volume (steps of 0.02 in ln V), and the shape and atoms relaxed, the pressure changes by +0.48 and −0.44 GPa, which is a bulk modulus of 23.1 GPa. Each 1% of volume changes a by 0.87%, b by −0.07% and c by 0.14%, and the angles too.", "The r²SCAN+rVV10 gap changes by +79 meV when squeezed and by −78 meV when stretched, so dE/d ln V is −3.93 eV and dE/dP is 170.0 meV per GPa.", "The gap stays direct, so the least direct gap has nearly the same slope.", "The remaining notes are on the crystal's structure and ground state.", "Its volume ends 6% smaller than in the measured structure from which it began. The calculation leaves out thermal and zero-point expansion."]}, "run_times": {"this_property": ["r²SCAN+rVV10 relaxation in a fixed cell, 9 runs (52 atoms, 96 k-points): from 33 s (1 step) to 67 s (8 steps) on 16 vCPUs (AMD EPYC), summing to 7.0 min.", "r²SCAN+rVV10 single point with band energies, 3 runs (52 atoms, 18 k-points, bands at 50 k-points): 15 to 20 s each on 16 vCPUs (AMD EPYC), summing to 53 s.", "Together these used 2.1 vCPU-hours."]}}